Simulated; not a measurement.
{"film": "amorphous In–Ga–Zn oxide (In:Ga:Zn = 1:1:4)", "defect": "one H in an oxygen vacancy", "method": "Plane-wave PAW DFT in VASP 6.6.1, with the potentials In_d, Ga_d_GW, Zn, O and H, at 450 eV, in a periodic amorphous cell of about 72 metal atoms, made self-consistent at the one k-point (¼, ¼, ¼). Each run begins with a rough one in PBEsol, which in a charged cell gives a BRMIX warning, as it starts from neutral atoms. Every run is a single point at a structure that r²SCAN relaxed in our DFT code, in a cell that a learned potential had quenched. A defect's structure is a minimum from a search about one site. It needn't be the lowest there, nor its charge the stable one. The cell has one defect for about 100 O, and a uniform background cancels any charge. Its O are matched to the perfect film's by the least movement, which also names any vacant site, and a distance from the defect is from the nearest of that site and its H. r²SCAN and LAK are meta-GGAs, and HSE06 is a screened hybrid. A shift is a core electron's binding energy, as XPS sees it, less its element's mean in the perfect cell. An initial-state shift has no hole, and is that of the depth of r²SCAN's 1s level, for the metals too. A shift with the hole comes from the cost in total energy of taking an electron from one atom's O 1s, In 3d, Ga 2p or Zn 2p shell and out of the cell, while the valence electrons relax, without spin, and the atoms and the other core electrons are held. That cost less the 1s level's depth is set against its mean over eight O, or two atoms of that metal, drawn at random from the perfect cell, and the difference is added to the initial-state shift. A defect's cell is aligned with the perfect one on the levels of the half of the atoms that lie furthest from the defect. The atoms described are any hydroxyl's O, the nearest metal to any H on metal and, where electrons are trapped, the nearby metal or pair of metals whose spheres gain most s electrons in r²SCAN. Beside an H, those must also match the metals that hold the electrons in our DFT code. If that leaves no O or no metal, the most changed one is added, which is that within 4 Å whose 1s level the defect moves most, up or down. In, Ga and Zn count as bonded to O within 2.65, 2.35 and 2.5 Å, and to H within 2.45, 2.2 and 2.25, and H to O within 1.3.", "film's_making": "The film is modelled by 6 cubic, periodic and stoichiometric cells of 156 atoms, with no surface and no hydrogen of their own. A learned potential cooled each from a melt, at 10 K/ps from 1,900 to 700 K, at no pressure. 2 more of this film's cells were dropped for beginning to crystallise. r²SCAN relaxed the cells to zero pressure, though a cube keeps a shear stress of about 1 GPa, and aged them: it put a vacancy (neutral, and +2) or a proton at each O, or a hydride beside each metal atom, relaxed, undid that and relaxed again, and kept any form that was over 0.04 eV lower with no O–O or metal–metal bond. A wider search can still find lower ones. A sputtered or ALD film isn't made so, and its structure may differ.", "known_errors": "An initial-state shift can have the wrong sign beside a defect: in our first 450 or so defects, r²SCAN's hole added 0.4 to 1.0 eV at a hydroxyl, and took 0.3 to 1.0 eV from a metal with trapped electrons, 0.2 ± 0.1 from a hydride's metal and 0.1 ± 0.2 from an O beside a vacancy. Beside a charged defect that was alone, with no free carriers, the shifts would be roughly 0.2 eV higher for each positive charge and lower for each negative one, which can be 100% of them, and that isn't added. The few drawn atoms leave the zero of the shifts with a hole unsure by about 0.04 eV, or 8% of a shift of 0.5 eV. In five defects' cells, a cutoff of 600 eV or four k-points moved r²SCAN's shifts by at most 0.01 eV, or 2% of their mean size. Between gases, such shifts were within about 5% of those of PySCF with all electrons, though each metal had only two or three gases. No larger cell was tried, and no second code has repeated a film.", "lab_check": "Against hydroxyls' measured O 1s shifts in eight crystalline hydroxides and oxyhydroxides, r²SCAN's were 14% (0.16 eV) off on average, mostly too small, which passes our bar of 25%. LAK's and HSE06's were 12% off. In amorphous InGaZnO₄, ZnGa₂O₄ and ZnAl₂O₄, seven separations of O 1s from a metal's line, less the same in that metal's own oxide, were 92% (0.23 eV) off in r²SCAN, which misses that bar, though the sources themselves scatter by 0.1 to 0.3 eV. The shifts of metal–metal bonds in GaSe and InSe had the right sign and were 33% too small, but are too few for a test. No shift at a vacancy or a hydride was checked.", "series": "XPS shifts: single H atoms in oxygen vacancies in amorphous In–Ga–Zn oxide (In:Ga:Zn = 1:1:4)", "cell": {"name": "cell 6, site 118", "atoms_with_no_defect": "In12 Ga12 Zn48 O84", "side_Å": 12.51, "film's_density_g/cm³": 5.7}, "charge": "+1", "hydrogen_is": "H on metal", "metals_about_the_vacant_site_in_the_perfect_film": "In2Zn2", "atoms_within_4_Å_of_the_defect_or_described_below,_by_their_numbers_in_this_cell,_xyz_in_Å": "the vacant site: 0.40 -0.47 -0.06; H 155: 0.00 0.00 0.00; Zn 46: -0.07 -0.06 1.85; Zn 53: -1.79 -0.44 -0.46; In 10: 1.28 0.86 -1.11; O 144: -1.19 -1.70 1.33; O 143: 2.22 -1.09 -1.62; O 81: -1.21 1.50 1.82; O 107: 0.10 2.68 -1.05; O 128: -1.46 -1.53 -2.05; O 110: 2.99 1.02 0.12; O 138: -2.16 1.01 -1.82; In 2: 2.39 -2.72 -0.27; Ga 14: -0.37 -3.29 0.80; Zn 34: -1.04 2.89 0.47; O 84: 0.34 -3.47 -0.96; O 115: 1.31 -3.14 1.51; O 89: 1.53 0.32 2.87; Zn 62: 3.14 -0.14 1.67; O 86: 0.84 0.86 -3.15; Ga 18: -0.34 -2.85 -2.67; O 88: 3.97 -1.58 0.45; Zn 55: 1.82 -0.79 -3.60; Zn 51: 4.09 -0.41 -1.19; O 99: -3.73 -1.08 -0.44", "atoms": [{"line": "O 1s of atom 84", "is": "the most changed O within 4 Å", "neighbours_(and_how_many_O_each_metal_has)": "Ga at 1.91 Å (4 O), Ga at 1.94 Å (4 O), Zn at 2.04 Å (4 O), In at 2.28 Å (5 O)", "from_the_defect_Å": 3.13, "in_the_perfect_film": "Ga at 1.88 Å (4 O), Zn at 1.95 Å (4 O), In at 2.16 Å (6 O)", "moved_from_there_Å": 0.19, "initial-state_shift_in_r²SCAN_eV": 0.78, "of_which_the_change_from_the_perfect_film_eV": 0.91, "shift_with_the_hole_eV": {"r²SCAN": 0.8, "LAK": 0.82, "HSE06": 0.84}}, {"line": "Zn 2p of atom 46", "is": "the nearest metal to an H on metal", "neighbours": "O at 1.93, 1.94 and 2.05 Å; H at 1.86 Å; nearest metal Zn at 2.91 Å", "from_the_defect_Å": 1.86, "in_the_perfect_film": "O at 1.97, 1.98, 1.99 and 2.09 Å; nearest metal Zn at 2.89 Å", "moved_from_there_Å": 0.13, "initial-state_shift_in_r²SCAN_eV": 1.0, "of_which_the_change_from_the_perfect_film_eV": 1.04, "shift_with_the_hole_eV": {"r²SCAN": 0.78, "LAK": 0.8, "HSE06": 0.84}}], "other_atoms_within_4_Å": {"columns": "the atom (and its neighbours), its distance from the defect in Å, its initial-state shift in r²SCAN, and the change in that from the perfect film, in eV", "rows": ["Zn 53 (4 O and 1 H, was 5 O) 1.90 0.79 0.61", "In 10 (4 O and 1 H, was 5 O) 1.90 0.21 0.51", "O 144 (GaZn3) 2.44 0.82 0.89", "O 143 (In2Zn2) 2.48 -0.29 0.36", "O 81 (GaZn2) 2.65 -0.01 0.22", "O 107 (In2Zn2) 2.88 0.09 0.09", "O 128 (In2GaZn) 2.92 0.25 0.24", "O 110 (In2Zn2) 3.00 0.01 0.23", "O 138 (In2Zn2) 3.00 -0.32 0.02", "In 2 (5 O, was 6 O) 3.01 0.31 0.51", "Ga 14 (4 O) 3.04 0.62 0.67", "Zn 34 (4 O) 3.11 0.00 0.07", "O 115 (InGaZn) 3.23 0.26 0.61", "O 89 (In2Zn2) 3.24 0.42 0.30", "Zn 62 (4 O) 3.26 0.58 0.24", "O 86 (In2Zn2) 3.37 -0.12 0.06", "Ga 18 (4 O) 3.60 0.14 -0.04", "O 88 (InZn3) 3.77 0.05 0.37", "Zn 55 (4 O) 3.83 -0.20 -0.06", "Zn 51 (5 O) 3.86 -0.22 0.36", "O 99 (InGaZn2) 3.91 0.21 0.12"]}, "initial-state_shifts_in_r²SCAN_of_the_cell's_83_O": {"mean_change_from_the_perfect_film_of_the_13_within_4_Å_eV": 0.34, "greatest_eV": {"here": 0.97, "at_the_same_sites_in_the_perfect_film": 0.64}, "number_over_+0.8_eV": {"here": 3, "at_the_same_sites_in_the_perfect_film": 0}}, "rough_addition_to_the_shifts_beside_the_defect_if_it_were_alone,_with_no_background_or_free_carriers,_as_a_point_charge_in_the_film's_calculated_static_permittivity_eV": 0.22, "mean_seconds_for_one_hole_on_16_vCPUs,_with_the_last_two_starting_from_r²SCAN's_orbitals": {"the start in PBEsol": 215, "r²SCAN": 347, "LAK": 374, "HSE06": 2188}, "run_times": ["r²SCAN ground state, with core levels and field gradients, in VASP, 2 runs (156 atoms): 599 to 728 s each on 16 vCPUs (Intel Xeon).", "single points with a core hole in r²SCAN, then LAK, then HSE06, in VASP, 2 runs (156 atoms): 2,707 to 3,544 s each on 16 vCPUs (AMD EPYC).", "LAK ground state, with core levels and field gradients, in VASP (156 atoms): 601 s on 16 vCPUs (AMD EPYC).", "HSE06 ground state, with core levels and field gradients, in VASP (156 atoms): 2,513 s on 16 vCPUs (Intel Xeon)."]}